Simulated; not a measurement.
{"formula": "Ca3AuN", "space_group": "Pnma", "property": "optical response and colour of a metal", "method": {"name": "r²SCAN", "program": "dft", "known_error": "In our tests on 21 metals, its reflectance near 633 nm missed the measured one by 4 percentage points in the median, but by 19 to 28 in copper, TiN and AuAl₂, and in an earlier test by 38 in VN."}, "notes": ["The spectrum is that of independent particles, without local fields or spin–orbit coupling. The free electrons' damping isn't calculated, but taken as 0.1 eV. The transitions between bands are smeared by 0.1 eV, and their lifetimes, which would smooth peaks and dips, are left out.", "A reflectance is a flat surface's at normal incidence, and the colour is that of its mirror reflection in daylight. They and ε are means over polarisations. The film is free-standing and has that mean ε, and the sunlight is AM1.5G. The sphere is far smaller than the wavelength, and a value for a range is a mean over photon energy. The dip is the lowest clear local minimum from 390 to 750 nm, and its place is only rough.", "r²SCAN puts the filled d bands of Au too high, so any transitions from them begin too low, in a true metal by some tenths of an eV.", "The lowest plasmon is taken as the first energy at which ε₁ rises through zero with an ε₂ under 2, or under 5 if that zero is sharp. The strongest peak of energy loss can lie far higher. Over 8 eV ε₁ often grazes zero, so the plasmon can be many eV wide, and another zero could have counted. Its energy hasn't been tested against measurement."], "structure": {"cell": {"a": 6.793, "b": 9.611, "c": 6.797}, "sites": [["Ca", "4c", 0.0017, 0.25, 0.033], ["Ca", "8d", 0.235, 0.0168, 0.735], ["Au", "4c", 0.4926, 0.25, 0.9982], ["N", "4a", 0, 0, 0]], "relaxed_in": "r²SCAN", "starting_structure": "a calculated one from the Alexandria database"}, "values": {"unscreened_plasma_energy_of_free_electrons_eV": 3.1, "least_unscreened_plasma_energy_over_polarisations_eV": 2.97, "polarisation_of_plasmon_and_onset": "none, as they are those of the mean ε", "lowest_plasmon_eV": 10.02, "interband_onset_eV": null, "reflectance_percent": {"450 nm": 31, "550 nm": 13, "633 nm": 18, "650 nm": 23}, "permittivity_at_633_nm": {"ε1": 0.44, "ε2": 2.4}, "dip_in_reflectance": {"wavelength_nm": 580, "reflectance_percent": 12}, "interband_ε2": {"0.5 eV": 70, "0.75 eV": 18, "1 eV": 7.1, "1.25 eV": 4.2, "1.5 eV": 3.6, "2 eV": 2.2, "3 eV": 6.6, "5 eV": 4.5}, "colour_CIELAB": {"L*": 46, "a*": 11, "b*": -25, "C*": 27}, "sunlight_absorbed_by_an_opaque_piece_percent": 54, "daylight_through_a_10_nm_film_percent": 75, "width_of_hyperbolic_range_eV": 0.0, "absorption_of_a_small_sphere_in_water_um2_per_um3": {"400 to 700 nm": 19, "700 to 1350 nm": 24}, "mean_interband_ε2_from_800_to_2500_nm": 15}, "ground_state": {"method": "r²SCAN", "program": "dft", "energy_above_hull_meV_per_atom": 30, "magnetic_order": "none"}, "notes_on_the_results": {"notes": ["The free electrons' plasma energy is 3.10 eV (3.2 along a, 3.0 along b and 3.1 along c). The mean ε₁ first rises through zero at 1.92 eV, but with an ε₂ of 2.5 that is too damped to count as a plasmon. With such a loss a zero counts only if its width is under a fifth of its energy, and this one's width is 0.52 eV. The lowest zero that is sharp, or has little loss, is the plasmon at 10.02 eV.", "Up to 8 eV, the mean ε₂ of the transitions between bands has local peaks of 7.3 at 2.8 eV, 5.5 at 5.5 eV and 2.8 at 7.3 eV. It is already over 1 at 0.3 eV, the lowest energy that is looked at, so no onset is given. A clear window, in which it stays under 1 just above the plasmon, is looked for only where the plasmon lies under 5 eV.", "Between 0.5 and 5 eV, a small sphere of it in water absorbs with its most prominent peak at 1.60 eV, where its cross-section for each volume is 46 μm² per μm³ and ε is −2.7 + 3.4i. The sphere's plasmon needs ε₁ near −3.5 and a small ε₂.", "The remaining notes are on the crystal's structure and ground state.", "Spin–orbit coupling takes the ground state's density of states at the Fermi level from 0.53 to 0.39 per eV per atom."]}, "run_times": {"this_property": ["r²SCAN single point with independent-particle optics (20 atoms, 150 k-points, 75-point k-mesh for the optics, 295 bands, k·p interpolation between the k-points): 57 s on 16 vCPUs (AMD EPYC)."]}}